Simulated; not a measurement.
{"material": "amorphous SiO₂/largely crystalline HfO₂ with an oxide layer of 75% Rb and 25% Y", "family": "dipole layers between amorphous silica and largely crystalline hafnia", "design": {"dopant": "Rb", "codopant": "Y", "share": 25}, "added_cations_1e14_per_cm2": {"Rb": 5.44, "Y": 1.81}, "method": "Learned potentials made this structure. NEP89 quenched the two films, and PET-MAD relaxed them, and then, with every mass set to 25 u, melted the middle of the stack at 5000 K, held it at 3200 K for 4.5 ps, cooled it to 1400 K in 9 ps and then to 100 K, and relaxed it. r²SCAN at 500 eV (PAW, Γ point, dipole correction) then relaxed it for up to 12 steps, towards 0.12 eV/Å. Atoms tagged 0 stayed where the potentials put them, and those tagged 2 moved as one body. The undoped stacks' and crystalline oxides' values were calculated beforehand in the DFT code, with the same PAW files. A threshold shift is the vacuum step of a blank, which is the same stack with a layer of HfO₂, less this stack's.", "check_against_measurements": "This method missed its check: for six elements, differences between mean shifts were 0.32 V off, where 0.25 was allowed and predicting no change gives 0.44. That supports a large change's direction, and not its size. The other quantities are unchecked. No measured shift was compared for Rb. Measured with Y alone, in other stacks: −0.14 V for 0.1 nm of its oxide, and −0.22 V for 0.7 nm (Zheng et al., IEEE Transactions on Electron Devices, 2022).", "limits": "There is no silicon channel, gate metal or fixed charge, and the layer was put at the interface by hand. The potentials have no explicit long-range electrostatics. PET-MAD's energies favour large dipoles more than r²SCAN's do, so it probably exaggerates differences between layers. The slab's free faces can set its gap. The melt's height is fixed by an assumed volume for each oxide, which the added thickness mostly repeats.", "note": "This is one small glass. Its step scatters from glass to glass by 0.6 to 1.2 V, depending on the layer, so only the mean of many is a prediction. A state's shares are as the DFT code divides it among the atoms, and another division would give other shares.", "zero_of_the_shifts": "The blank only adds HfO₂ to HfO₂, which should shift nothing, yet its vacuum step lies 0.26 ± 0.05 V from that of the stack with no layer, for an unknown cause. So the zero of these shifts is unsure by about that much, and those from the blank were mostly more negative than the measured ones.", "threshold_shift_of_all_cells_V": {"mean": -1.668, "standard_error": 0.107, "cells": 122, "mean_from_the_stack_with_no_layer": -1.406}, "r2SCAN": {"vacuum_step_hafnia_less_silica_eV": -0.86, "slab_gap_eV": 3.842, "highest_filled_state_shares": {"O": 0.94, "Si": 0.0, "Hf": 0.06, "Rb": 0.0, "Y": 0.0}, "lowest_empty_state_shares": {"O": 0.49, "Si": 0.02, "Hf": 0.22, "Rb": 0.26, "Y": 0.01}, "threshold_shift_V": -0.091, "largest_force_left_eV_per_angstrom": 0.086, "dopants": {"Rb": {"effective_coordination_number": 5.86, "oxygen_bond_angstrom": 3.011, "share_of_its_oxygens_on_Si": 0.5, "share_of_its_oxygens_on_Hf": 0.53}, "Y": {"effective_coordination_number": 5.27, "oxygen_bond_angstrom": 2.256, "share_of_its_oxygens_on_Si": 0.5, "share_of_its_oxygens_on_Hf": 0.58}}, "Si_O_Si_bridges": 44, "oxygens_on_one_Si": 8, "O_O_bonds": 0}, "structure_from_the_learned_potentials": {"cell_angstrom": [10.5, 10.5, 29.0], "elements": "O O O O Si O O Si O O O Si O O Si O O Si O O O O O O O O O O Si O Si O Si O O Si O Si O O O O Si O Si O O Si O O Si Si Si O O Si O O O O O Si Si O Si Si O Si Si Si O O O O O O O O O O Hf Hf Hf Hf Hf O Hf O O Hf Hf O O O O O O O O Hf O O O Hf Hf O Hf O O Hf Hf O Hf O O Hf O O O O O O Hf O O Hf Hf Hf O O Hf Hf Hf O Hf O O O O O O O O O Rb O O Rb O O O Rb O Rb Y Rb Rb Y", "tags": "01000010101100001000110010110110011101110110101010101000111111100011011021212121222121112212122222112212122111122221211112211211211122221111122111111111111111", "positions_angstrom": [[1.927, 1.31, 7.457], [8.047, 8.897, 12.015], [3.949, 4.829, 5.686], [0.362, 1.265, 5.336], [1.901, 1.433, 5.824], [4.692, 8.739, 5.202], [6.778, 6.466, 12.12], [2.369, 4.428, 5.816], [1.272, 1.718, 12.624], [0.579, 6.617, 7.26], [1.252, 6.115, 11.46], [5.553, 5.489, 11.586], [9.398, 4.539, 7.037], [5.057, 4.369, 7.886], [8.849, 8.543, 5.881], [2.846, 0.21, 5.31], [0.886, 9.925, 11.44], [0.757, 1.27, 8.573], [10.086, 7.746, 5.16], [2.122, 8.178, 5.681], [9.31, 0.796, 11.758], [9.324, 6.577, 12.332], [7.41, 8.107, 5.249], [7.438, 3.297, 8.262], [5.47, 2.448, 9.742], [5.612, 6.641, 6.495], [4.83, 7.803, 9.151], [2.698, 6.069, 9.307], [5.364, 5.053, 6.456], [10.192, 5.243, 15.653], [10.323, 3.906, 14.711], [6.166, 9.104, 7.32], [8.04, 3.655, 6.785], [2.44, 3.859, 10.763], [0.284, 4.918, 9.372], [9.03, 8.318, 9.068], [9.86, 1.13, 7.769], [0.44, 1.017, 11.495], [0.9, 2.847, 15.434], [0.518, 1.874, 10.054], [2.357, 2.89, 5.262], [8.545, 9.797, 9.611], [8.075, 7.285, 11.598], [6.804, 4.389, 5.974], [1.696, 5.142, 10.244], [1.598, 4.3, 7.271], [4.267, 1.077, 11.629], [5.981, 8.136, 6.012], [6.863, 0.699, 11.19], [1.528, 5.65, 5.061], [5.401, 1.041, 10.531], [9.491, 1.085, 6.182], [6.039, 3.755, 9.019], [8.904, 10.156, 5.73], [3.611, 9.394, 7.508], [0.962, 7.053, 5.742], [5.099, 4.326, 12.572], [0.036, 8.058, 9.646], [8.151, 7.252, 9.955], [1.168, 10.205, 8.937], [6.22, 4.869, 10.192], [8.184, 10.282, 11.125], [3.617, 7.185, 10.015], [8.875, 8.168, 7.456], [4.966, 9.235, 8.399], [0.256, 5.11, 7.775], [4.321, 6.542, 11.325], [0.377, 6.213, 12.817], [3.306, 9.262, 5.908], [1.205, 9.099, 10.066], [5.168, 10.415, 9.413], [8.444, 2.309, 5.962], [2.542, 6.712, 23.877], [2.833, 2.991, 19.916], [2.538, 1.463, 23.88], [4.08, 0.894, 18.081], [6.04, 9.152, 23.936], [9.709, 0.368, 20.276], [4.287, 1.502, 21.926], [6.354, 2.761, 19.318], [9.54, 5.341, 22.406], [4.29, 2.755, 23.51], [0.791, 8.004, 23.507], [9.458, 6.132, 17.227], [7.789, 8.005, 23.507], [3.698, 2.045, 14.488], [7.588, 7.616, 20.019], [0.692, 0.581, 18.129], [7.789, 1.505, 21.925], [0.79, 2.754, 23.508], [2.624, 9.894, 18.269], [2.54, 9.152, 23.939], [2.449, 10.291, 16.264], [0.791, 4.226, 22.119], [0.786, 1.503, 21.924], [2.54, 3.904, 23.937], [9.538, 6.709, 23.878], [7.787, 6.754, 21.923], [4.124, 5.529, 18.187], [0.627, 6.883, 19.877], [6.038, 6.711, 23.877], [9.54, 3.9, 23.931], [2.479, 5.86, 20.231], [2.542, 0.091, 22.411], [2.595, 1.84, 16.002], [6.04, 1.462, 23.88], [6.04, 5.341, 22.406], [1.136, 8.553, 18.823], [9.467, 5.475, 20.281], [7.788, 4.397, 19.434], [4.546, 1.8, 19.761], [7.789, 9.478, 22.12], [6.04, 0.091, 22.41], [9.54, 9.149, 23.931], [6.04, 3.903, 23.934], [9.757, 9.522, 18.498], [4.288, 6.752, 21.92], [8.485, 0.795, 17.699], [9.014, 2.747, 19.615], [0.789, 3.17, 18.383], [3.27, 3.365, 17.024], [4.29, 4.225, 22.12], [4.289, 8.003, 23.508], [5.938, 0.425, 20.335], [3.722, 8.266, 18.416], [7.79, 2.755, 23.508], [7.776, 1.081, 19.654], [2.469, 4.382, 18.516], [4.29, 9.476, 22.121], [8.384, 4.295, 17.507], [0.859, 1.747, 19.81], [4.388, 6.788, 19.681], [9.541, 0.09, 22.408], [0.794, 9.477, 22.121], [2.54, 5.34, 22.407], [7.789, 4.227, 22.118], [5.751, 8.156, 20.052], [7.779, 6.457, 18.419], [6.172, 5.502, 20.292], [9.594, 8.139, 20.092], [2.471, 0.385, 20.183], [9.54, 1.458, 23.88], [0.789, 6.752, 21.923], [8.968, 3.062, 14.841], [5.868, 3.777, 15.659], [0.97, 7.27, 13.812], [0.284, 4.59, 13.291], [8.552, 3.578, 11.674], [0.743, 5.85, 18.13], [2.644, 8.44, 10.394], [7.804, 9.464, 19.132], [2.412, 6.982, 16.07], [9.528, 8.131, 16.983], [3.121, 9.515, 13.171], [9.599, 2.523, 17.108], [6.02, 9.418, 17.166], [10.053, 9.519, 14.447], [3.299, 2.825, 12.441]]}, "structure_after_r2SCAN": {"cell_angstrom": [10.5, 10.5, 29.0], "elements": "O O O O Si O O Si O O O Si O O Si O O Si O O O O O O O O O O Si O Si O Si O O Si O Si O O O O Si O Si O O Si O O Si Si Si O O Si O O O O O Si Si O Si Si O Si Si Si O O O O O O O O O O Hf Hf Hf Hf Hf O Hf O O Hf Hf O O O O O O O O Hf O O O Hf Hf O Hf O O Hf Hf O Hf O O Hf O O O O O O Hf O O Hf Hf Hf O O Hf Hf Hf O Hf O O O O O O O O O Rb O O Rb O O O Rb O Rb Y Rb Rb Y", "tags": "01000010101100001000110010110110011101110110101010101000111111100011011021212121222121112212122222112212122111122221211112211211211122221111122111111111111111", "positions_angstrom": [[1.927, 1.31, 7.457], [7.926, 8.993, 11.973], [3.949, 4.829, 5.686], [0.362, 1.265, 5.336], [1.901, 1.433, 5.824], [4.692, 8.739, 5.202], [6.743, 6.52, 12.097], [2.369, 4.428, 5.816], [1.244, 1.742, 12.643], [0.579, 6.617, 7.26], [1.213, 6.241, 11.442], [5.532, 5.523, 11.565], [9.398, 4.539, 7.037], [5.057, 4.369, 7.886], [8.849, 8.543, 5.881], [2.846, 0.21, 5.31], [0.868, 9.974, 11.41], [0.757, 1.27, 8.573], [10.086, 7.746, 5.16], [2.122, 8.178, 5.681], [9.299, 0.848, 11.742], [9.283, 6.75, 12.289], [7.41, 8.107, 5.249], [7.438, 3.297, 8.262], [5.399, 2.456, 9.687], [5.612, 6.641, 6.495], [4.816, 7.797, 9.134], [2.676, 6.079, 9.312], [5.364, 5.053, 6.456], [9.832, 5.777, 15.626], [10.065, 4.384, 14.781], [6.166, 9.104, 7.32], [8.04, 3.655, 6.785], [2.368, 3.935, 10.855], [0.272, 4.945, 9.372], [9.009, 8.362, 9.062], [9.86, 1.13, 7.769], [0.432, 1.064, 11.483], [0.546, 3.302, 15.566], [0.552, 1.896, 10.043], [2.357, 2.89, 5.262], [8.553, 9.86, 9.586], [8.008, 7.382, 11.564], [6.804, 4.389, 5.974], [1.648, 5.207, 10.278], [1.598, 4.3, 7.271], [4.281, 1.144, 11.677], [5.981, 8.136, 6.012], [6.863, 0.81, 11.141], [1.528, 5.65, 5.061], [5.368, 1.078, 10.526], [9.491, 1.085, 6.182], [6.039, 3.758, 9.016], [8.904, 10.156, 5.73], [3.611, 9.394, 7.508], [0.962, 7.053, 5.742], [5.08, 4.378, 12.57], [0.004, 8.079, 9.649], [8.079, 7.329, 9.925], [1.149, 10.2, 8.91], [6.211, 4.868, 10.194], [8.161, 10.361, 11.086], [3.593, 7.204, 10.004], [8.875, 8.168, 7.456], [4.966, 9.235, 8.399], [0.256, 5.11, 7.775], [4.297, 6.568, 11.313], [0.335, 6.458, 12.785], [3.306, 9.262, 5.908], [1.18, 9.116, 10.059], [5.142, 10.393, 9.456], [8.444, 2.309, 5.962], [1.99, 7.411, 23.864], [2.32, 3.671, 19.929], [1.986, 2.162, 23.867], [3.442, 1.617, 17.988], [5.487, 9.851, 23.923], [9.156, 1.036, 20.255], [3.734, 2.201, 21.913], [5.781, 3.424, 19.238], [8.988, 6.04, 22.393], [3.738, 3.454, 23.497], [0.239, 8.703, 23.495], [8.967, 6.732, 17.137], [7.236, 8.704, 23.494], [3.458, 2.496, 14.654], [7.06, 8.229, 19.973], [0.146, 1.245, 18.118], [7.237, 2.204, 21.912], [0.238, 3.453, 23.496], [2.051, 10.504, 18.291], [1.988, 9.852, 23.926], [1.94, 10.784, 16.285], [0.239, 4.925, 22.107], [0.234, 2.202, 21.911], [1.988, 4.602, 23.924], [8.986, 7.408, 23.865], [7.235, 7.453, 21.91], [3.585, 6.216, 18.189], [0.052, 7.531, 19.866], [5.486, 7.41, 23.865], [8.988, 4.599, 23.918], [1.921, 6.536, 20.226], [1.99, 0.79, 22.398], [2.281, 2.346, 16.133], [5.487, 2.161, 23.867], [5.487, 6.04, 22.394], [0.572, 9.202, 18.817], [8.898, 6.156, 20.259], [7.247, 5.047, 19.368], [3.986, 2.469, 19.73], [7.237, 10.176, 22.107], [5.488, 0.79, 22.397], [8.988, 9.848, 23.918], [5.488, 4.602, 23.922], [9.192, 10.165, 18.467], [3.735, 7.451, 21.908], [7.947, 1.425, 17.692], [8.438, 3.4, 19.585], [0.241, 3.856, 18.45], [2.75, 4.045, 17.047], [3.737, 4.924, 22.108], [3.737, 8.702, 23.495], [5.369, 1.102, 20.298], [3.193, 8.939, 18.462], [7.238, 3.454, 23.496], [7.225, 1.728, 19.635], [1.931, 5.044, 18.525], [3.738, 10.174, 22.108], [7.901, 4.911, 17.443], [0.319, 2.4, 19.81], [3.86, 7.45, 19.698], [8.989, 0.79, 22.395], [0.241, 10.176, 22.108], [1.988, 6.039, 22.395], [7.237, 4.926, 22.106], [5.237, 8.806, 20.044], [7.28, 7.08, 18.345], [5.66, 6.179, 20.261], [9.042, 8.81, 20.083], [1.953, 1.06, 20.167], [8.988, 2.158, 23.868], [0.237, 7.451, 21.91], [8.676, 3.577, 14.812], [5.38, 4.385, 15.854], [0.924, 7.596, 13.696], [0.222, 4.898, 13.378], [8.333, 3.596, 12.004], [0.2, 6.514, 18.107], [2.628, 8.468, 10.37], [7.252, 10.1, 19.101], [2.026, 7.576, 16.151], [9.031, 8.748, 16.94], [3.008, 9.611, 13.156], [9.137, 3.103, 17.108], [5.455, 10.104, 17.161], [10.027, 9.919, 14.455], [3.272, 2.901, 12.497]]}, "run_times": ["melt and quench of 2 cells with the learned potential PET-MAD, 64 runs (158 atoms): 3,027 to 5,849 s each on 4 vCPUs (AMD EPYC).", "r²SCAN relaxation, 123 runs (158 atoms): 144 to 1,060 s each on 16 vCPUs (AMD EPYC, Intel Xeon).", "HSE06 single point, 4 runs (158 atoms): 428 to 952 s each on 16 vCPUs (AMD EPYC, Intel Xeon)."]}